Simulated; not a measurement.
{"formula": "CsPbCl3", "space_group": "Pm-3m", "property": "the elastic constants, and the bulk, shear and Young's moduli", "method": {"name": "small strains, starting from the crystal as relaxed in revTPSS", "program": "VASP 6.6.1", "run_in": "revTPSS", "as_run": ["VASP strained the relaxed crystal, in revTPSS."], "in_general": "The cell is strained slightly along each independent direction, its atoms are relaxed, and the elastic constants are read from the stresses, in the ground state's own method and magnetic order. The moduli are Hill's means for a dense polycrystal at 0 K. They say how a perfect crystal gives at first, and nothing of when it yields or breaks. Our DFT code, VASP or ABINIT gives the forces and stresses, and our own scripts fit the constants to them. Outside our DFT code they also relax the atoms, and they correct VASP's stress for its cutoff."}, "notes": ["VASP strained the relaxed crystal, in revTPSS."], "caution": "Some of these results are doubtful; see the notes after them.", "values": {"bulk_modulus_in_GPa": 22, "shear_modulus_in_GPa": 9, "Young's_modulus_in_GPa": 25}, "structure": {"cell": {"a": 5.707}, "sites": [["Cs", "1a", 0, 0, 0], ["Pb", "1b", 0.5, 0.5, 0.5], ["Cl", "3c", 0, 0.5, 0.5]], "relaxed_in": "revTPSS", "starting_structure": "a calculated one from the Materials Project"}, "notes_on_the_results": {"notes": ["Elastic constants in GPa (atoms relaxed under strains of about 1%): C₁₁ = 52.1, C₁₂ = 7.3, C₄₄ = 4.9.", "A polycrystal, by Hill's mean: bulk modulus 22.3 GPa, shear modulus 9.5 GPa, Young's modulus 24.9 GPa, Poisson's ratio 0.31. The crystal is so anisotropic that the mean is only a rough guide, since Reuss's and Voigt's bounds put the shear modulus between 7.1 and 11.9 GPa."]}, "run_times": {"this_calculation": ["The learned potential PET-OMat, finite-difference Hessian to precondition DFT's relaxation, 2 runs (5 atoms): 1 s each on 4 vCPUs (Intel Xeon).", "VASP, revTPSS relaxation in a fixed cell for the elastic constants, 2 runs (5 atoms, 5×5×5 k-mesh, 1 step): 60 to 61 s each on 16 vCPUs (AMD EPYC).", "Together these used 32 vCPU-minutes."]}}